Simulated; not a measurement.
{"formula": "Mn2N", "space_group": "Pbcn", "property": "core-level shift in X-ray photoemission", "of": {"line": "Mn 2p", "reference": "ferromagnetic MnP, in space group 62"}, "method": {"name": "r²SCAN without spin–orbit coupling, with a core electron lifted to the Fermi level on one atom in a supercell of 96 atoms, and the valence electrons relaxed (ΔSCF). Our own script subtracts the reference crystal's result", "program": "VASP 6.6.1", "known_error": "Our only tests on magnets were ten lines of Fe, Co, Ni, NiO, Co₃Sn₂S₂, CuBi₂O₄ and VN (to which r²SCAN gives moments), of which divalent Cu's lay 1.5 eV below the measured one, and the others from 0.7 below to 0.4 above, while in ionic oxides without moments most lines were about 1 eV too high."}, "notes": ["A positive shift is a higher binding energy than the reference's. The initial-state part is from the level's depth in the ground state, and the screening part is positive where the hole is screened less well than in the reference. Satellites, vibrations and surfaces are left out.", "The level's depth is from the crystal's own cell, and the screening part from two runs of the supercell with the same settings, with the hole and without. There the hole's atom is a species of its own, and the others may have softer PAW files.", "The reference was calculated at its measured structure.", "The remaining notes are on the crystal's structure and ground state.", "r²SCAN can give a metal moments that are too large, or that the real one lacks, and can choose the wrong order.", "r²SCAN's large moments on Mn made several metals' volumes over 5% too large in our tests."], "caution": "Some of these results are doubtful; see the notes after them.", "structure": {"cell": {"a": 4.641, "b": 5.756, "c": 4.984}, "sites": [["Mn", "8d", 0.2473, 0.1255, 0.0874], ["N", "4c", 0, 0.3705, 0.25]], "relaxed_in": "r²SCAN", "starting_structure": "a calculated one from the Materials Project"}, "values": {"binding_energy_from_the_fermi_level_eV": 638.88, "binding_energy_shift_eV": 0.18, "initial_state_part_eV": -0.15, "screening_part_eV": 0.33, "counted_from": "the Fermi level", "reference_counted_from": "the Fermi level"}, "ground_state": {"method": "r²SCAN", "program": "our DFT code", "energy_above_hull_meV_per_atom": 38, "magnetic_order": "antiferromagnetic"}, "notes_on_the_results": {"notes": ["The spins were started in the crystal's antiferromagnetic order. The calculated moment on Mn, if it is real, would split the line into a multiplet. That is left out, since the level is averaged over both spins, so a spectrum's tallest peak may lie elsewhere. The hole changes its atom's valence moment from 3.2 to 2.6 μB. A real line then has satellites, and this is the energy of its best screened part.", "In the reference, the hole changes its atom's moment from 1.9 to 0.3 μB, which is part of the screening there.", "The remaining notes are on the crystal's structure and ground state.", "Another structure of this formula, one built by analogy in space group P4_2/mnm, lies 33 meV per atom below the crystal.", "A non-collinear magnetic order, of which none was calculated, is likely to be lower.", "In its magnetic order, a distortion strains the crystal by up to 0.2% and shifts atoms by up to 0.04 Å, which is averaged out in the structure that is given."]}, "run_times": {"this_property": ["VASP, r²SCAN ground state with its core levels, 2 runs (spin-polarised): 4.5 min (8 atoms, 896 k-points) and 61 min (24 atoms, 336 k-points) on 16 vCPUs.", "VASP, r²SCAN ΔSCF core-level binding energy from a ground state and a core-hole run, 2 runs (spin-polarised): 39 min (32 atoms, 4×4×4 k-mesh) and 6.9 h (96 atoms, 3×3×3 k-mesh) on 16 vCPUs.", "Together these used 138 vCPU-hours.", "Its runs, timed or not, include those on its reference."]}}